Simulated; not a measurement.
{"formula": "V4Cr2Si3C3", "space_group": "C2/c", "property": "relaxed structure and formation energy", "method": {"name": "r²SCAN", "program": "dft", "known_error": "On magnetic metals in our tests, it missed measured formation enthalpies by 0.08 eV per atom and volumes by 2% on average. Its competing phases and elements may have used any of our builds. Put on one zero, their energies agreed within 0.13 meV per atom in nine of ten, but about one magnetic run in fifty ended in another state."}, "notes": ["A learned potential took the relaxation's first steps, and DFT finished it. No distortion of lower symmetry was looked for, except any that an order of spins or orbitals brings, so the crystal may be unstable against one.", "The hull is built from a list of measured and predicted phases of these elements, in the same method. Most of those were relaxed by a learned potential and then loosely by DFT, which in a few left the potential's cell as it was.", "In our tests the cohesive energies of 22 transition metals missed by 0.4 eV per atom on average, and a compound carries its elements' errors in proportion.", "The states at the Fermi level are averaged over about 0.1 eV.", "A label such as V1 counts that element's sites, in the structure's order.", "Our list of phases has no other structure of this formula, so none was compared.", "r²SCAN puts the magnetic metals Cr, Fe and Co too low in energy beside many of their compounds, so one that has been made can seem unstable, most of all where that element is among its competing phases. In our tests, the formation energies of CoSb, Co₂P, Zr₂Co, HfCo₂, FeGe, FeSi and Cr₃Si lay about 0.1 to 0.2 eV per atom above measured ones, but those of Pt's alloys with Cr or Fe (CrPt₃, FePt, FePt₃ and Fe₃Pt) lay about as far below.", "r²SCAN can give a metal moments that are too large, or that the real one lacks, and can choose the wrong order."], "structure": {"cell": {"a": 8.793, "b": 5.076, "c": 12.154, "beta": 103.96}, "sites": [["V", "8f", 0.1152, 0.0826, 0.0955], ["V", "8f", 0.2177, 0.0839, 0.4043], ["Cr", "8f", 0.054, 0.4162, 0.9106], ["Si", "4e", 0, 0.8952, 0.25], ["Si", "8f", 0.1559, 0.4275, 0.25], ["C", "4c", 0.25, 0.25, 0], ["C", "8f", 0.0841, 0.2475, 0.5]], "relaxed_in": "r²SCAN", "before_relaxation": {"source": "a calculated one from the Open Quantum Materials Database", "space_group": "C2/c", "cell": {"a": 8.775, "b": 5.064, "c": 12.24, "beta": 103.8}, "sites": [["V", "8f", 0.1151, 0.0827, 0.0961], ["V", "8f", 0.2177, 0.0842, 0.4039], ["Cr", "8f", 0.0557, 0.4158, 0.9143], ["Si", "4e", 0, 0.8839, 0.25], ["Si", "8f", 0.1502, 0.434, 0.2503], ["C", "4c", 0.25, 0.25, 0], ["C", "8f", 0.0839, 0.248, 0.5]]}}, "values": {"formation_energy_eV_per_atom": -0.422, "energy_above_hull_meV_per_atom": 80, "cohesive_energy_eV_per_atom": 5.63, "band_gap_eV": 0.0, "states_at_fermi_level_per_eV_per_atom": 0.54, "unenhanced_sommerfeld_coefficient_mJ_per_K2_per_mol_of_atoms": 1.28, "density_g_per_cm3": 5.4, "volume_Å3_per_atom": 10.97, "magnetic_order": "antiferromagnetic", "kind_of_order_is_decided_in_this_method": true, "net_moment_μB_per_formula_unit": 0.0, "dimensions_of_bonding": 3, "is_polar": false, "nearest_neighbours_Å": {"Cr–C": 1.99, "V–C": 2.02, "Cr–Si": 2.47}, "neighbours": {"V1 and V2": "3 C at 2.02 to 2.04 Å, 3 Si at 2.52 to 2.53 Å, 4 Cr at 2.76 to 2.94 Å and 5 V at 2.82 to 2.94 Å", "Cr": "3 C (1 at 1.99 and 2 at 2.01 Å), 3 Si at 2.47 Å, 1 Cr at 2.71 Å and 8 V (2 at 2.76, 4 at 2.93 and 2 at 2.94 Å)", "Si1 and Si2": "2 Cr at 2.47 Å, 4 V at 2.52 to 2.53 Å and 2 Si at 2.74 Å", "C1": "2 Cr at 1.99 Å and 4 V (2 at 2.03 and 2 at 2.04 Å) [CCr₂V₄ octahedron, angles 87 to 93°]", "C2": "2 Cr at 2.01 Å and 4 V (2 at 2.02, 1 at 2.03 and 1 at 2.04 Å) [CCr₂V₄ octahedron, angles 85 to 93°]"}, "lowest_mixture_of_other_formulas": [{"formula": "V6C5", "space_group": "P3_112", "share_of_atoms": 0.542, "formation_energy_eV_per_atom": -0.662, "structure_is_from": "the Materials Project"}, {"formula": "CrSi2", "space_group": "I4/mmm", "share_of_atoms": 0.273, "formation_energy_eV_per_atom": -0.267, "structure_is_from": "the Materials Project"}, {"formula": "Cr5Si3", "space_group": "P6_3/mcm", "share_of_atoms": 0.121, "formation_energy_eV_per_atom": -0.216, "structure_is_by_analogy": true}, {"formula": "V10Si6C", "space_group": "P-31m", "share_of_atoms": 0.064, "formation_energy_eV_per_atom": -0.683, "structure_is_by_analogy": true}], "energy_above_that_mixture_meV_per_atom": 80}, "notes_on_the_results": {"notes": ["Through its 3 C, each V shares edges with 2 V and 1 Cr, and corners with 5 V (V–C–V 92 to 180°) and 4 Cr. Through its 3 C, Cr shares edges with 2 V and 1 Cr, and corners with 8 V and 1 Cr (Cr–C–Cr 180°). That count leaves out Si.", "The formation energy is relative to bcc V, antiferromagnetic bcc Cr, diamond Si and graphite.", "The CrSi₂ in the mixture lies 21 meV per atom below a measured form, which is in space group P6_422 (COD 1532201).", "The Cr₅Si₃ in the mixture lies 29 meV per atom below a measured form, which is in space group I4/mcm (COD 1527284)."]}, "run_times": {"relaxation_and_ground_state": ["The learned potential PET-OMat, first guess at the structure, which DFT may not use (24 atoms): 13 s on 4 vCPUs (AMD EPYC).", "r²SCAN single point (24 atoms, 36 k-points, spin-polarised): 41 s on 4 vCPUs (Intel Xeon).", "r²SCAN single point, 21 runs: from 11 s (24 atoms, 120 k-points, light settings) to 2.5 min (24 atoms, 405 k-points, spin-polarised) on 16 vCPUs, summing to 14 min.", "r²SCAN relaxation, 6 runs: from 24 s (24 atoms, 180 k-points, 7 steps) to 1.8 min (24 atoms, 180 k-points, spin-polarised, 6 steps) on 16 vCPUs (AMD EPYC), summing to 5.2 min.", "r²SCAN single point, 3 runs (spin-polarised, light settings): from 33 s (48 atoms, 60 k-points) to 1.9 min (48 atoms, 80 k-points) on 16 vCPUs, summing to 4.0 min.", "r²SCAN relaxation (24 atoms, 180 k-points, spin-polarised, 7 steps): 12 min on 16 vCPUs (AMD EPYC).", "r²SCAN single point with band energies (24 atoms, 405 k-points, bands at 265 k-points, spin-polarised): 5.0 min on 16 vCPUs (Intel Xeon).", "Together these used 11 vCPU-hours."]}}